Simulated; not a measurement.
{"formula": "RhAuGa4", "space_group": "Imma", "property": "relaxed structure and formation energy", "method": {"name": "r²SCAN", "program": "dft", "known_error": "On alloys and other crystals with few anions or none in our tests, it missed measured formation enthalpies by 0.05 eV per atom and volumes by 1.5% on average. Its competing phases and elements may have used any of our builds. Put on one zero, their energies agreed within 0.13 meV per atom in nine of ten, but about one magnetic run in fifty ended in another state."}, "notes": ["The values with spin–orbit coupling rest on a further run, with no atom moved. All the others leave it out.", "The hull is built from a list of measured and predicted phases of these elements, in the same method. Most of those were relaxed by a learned potential and then loosely by DFT, which in a few left the potential's cell as it was.", "In our tests the cohesive energies of 22 transition metals missed by 0.4 eV per atom on average, and a compound carries its elements' errors in proportion.", "The states at the Fermi level are averaged over about 0.1 eV.", "A label such as Ga1 counts that element's sites, in the structure's order.", "The formation energy is relative to fcc Rh, fcc Au and α-Ga.", "Our list of phases has no other structure of this formula, so none was compared."], "structure": {"cell": {"a": 5.881, "b": 6.218, "c": 11.623}, "sites": [["Rh", "4e", 0, 0.25, 0.1191], ["Au", "4e", 0, 0.25, 0.6323], ["Ga", "8f", 0.2387, 0, 0], ["Ga", "8g", 0.25, 0.0279, 0.25]], "relaxed_in": "r²SCAN", "before_relaxation": {"source": "a calculated one from the Alexandria database", "space_group": "C2/m", "cell": {"a": 12.966, "b": 6.436, "c": 5.882, "beta": 116.12}, "sites": [["Rh", "4i", 0.1332, 0, 0.3823], ["Au", "4i", 0.3855, 0, 0.1373], ["Ga", "4g", 0, 0.2162, 0], ["Ga", "4h", 0, 0.2199, 0.5], ["Ga", "8j", 0.2498, 0.2541, 0.2584]]}}, "values": {"formation_energy_eV_per_atom": -0.368, "energy_above_hull_meV_per_atom": 33, "cohesive_energy_eV_per_atom": 3.74, "band_gap_eV": 0.0, "states_at_fermi_level_per_eV_per_atom": 0.35, "unenhanced_sommerfeld_coefficient_mJ_per_K2_per_mol_of_atoms": 0.81, "density_g_per_cm3": 9.05, "volume_Å3_per_atom": 17.71, "magnetic_order": "none", "formation_energy_with_spin_orbit_eV_per_atom": -0.378, "band_gap_with_spin_orbit_eV": 0.0, "states_at_fermi_level_with_spin_orbit_per_eV_per_atom": 0.34, "dimensions_of_bonding": 3, "is_polar": false, "nearest_neighbours_Å": {"Rh–Ga": 2.51, "Au–Ga": 2.65}, "neighbours": {"Rh": "8 Ga (4 at 2.51 and 4 at 2.53 Å) [cube]", "Au": "8 Ga (4 at 2.65 and 4 at 2.67 Å) [cube]", "Ga1": "2 Rh at 2.51 Å, 2 Au at 2.67 Å and 6 Ga at 2.81 to 3.11 Å", "Ga2": "2 Rh at 2.53 Å, 2 Au at 2.65 Å and 5 Ga (1 at 2.76, 2 at 2.91 and 2 at 2.94 Å)"}, "lowest_mixture_of_other_formulas": [{"formula": "AuGa2", "space_group": "Fm-3m", "share_of_atoms": 0.5, "formation_energy_eV_per_atom": -0.225, "structure_is_from": "the Materials Project"}, {"formula": "RhGa2", "space_group": "Pnma", "share_of_atoms": 0.5, "formation_energy_eV_per_atom": -0.578, "structure_is_from": "OQMD"}], "energy_above_that_mixture_meV_per_atom": 33}, "notes_on_the_results": {"notes": ["DFT reaches this structure both by itself and after a learned potential has taken the relaxation's first steps. No distortion of lower symmetry was looked for, except any that an order of spins or orbitals brings, so the crystal may be unstable against one.", "The crystal's relaxation began in space group C2/m with 12 atoms in the primitive cell, and ended within 0.03 Å of the higher symmetry of space group Imma.", "No lower state came from starting with parallel or opposed spins."]}, "run_times": {"relaxation_and_ground_state": ["The learned potential PET-MAD, first guess at the structure, which DFT may not use (12 atoms): 13 s on 4 vCPUs (AMD EPYC).", "r²SCAN single point, 6 runs (12 atoms): from 14 s (147 k-points, light settings) to 21 s (6×6×6 k-mesh, light settings) on 4 vCPUs (AMD EPYC), summing to 1.7 min.", "r²SCAN single point, 8 runs (spin-polarised, light settings): from 8 s (12 atoms, 147 k-points) to 40 s (24 atoms, 108 k-points) on 16 vCPUs (AMD EPYC), summing to 2.6 min.", "r²SCAN relaxation, 3 runs (12 atoms): from 10 s (72 k-points, 5 steps) to 25 s (432 k-points, 5 steps) on 16 vCPUs (AMD EPYC), summing to 58 s.", "r²SCAN single point with band energies (12 atoms, 216 k-points, bands at 282 k-points): 23 s on 16 vCPUs (AMD EPYC).", "r²SCAN single point with density of states (12 atoms, 5×5×5 k-mesh, 10×10×10 k-mesh for the density of states): 15 s on 16 vCPUs (AMD EPYC).", "r²SCAN+SOC single point with density of states (12 atoms, 5×5×5 k-mesh, 10×10×10 k-mesh for the density of states): 68 s on 16 vCPUs (AMD EPYC).", "Together these used 93 vCPU-minutes."]}}